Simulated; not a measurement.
{"formula": "UMo6S8", "space_group": "R-3", "property": "electric field gradients and quadrupole couplings", "method": {"name": "r²SCAN", "program": "dft", "known_error": "In our tests on 74 crystals, none a known magnet or with a U, 83 quadrupole couplings lay typically 10% from the measured ones, but small ones can be far off, and in four salts with nearly degenerate d orbitals Fe's Mössbauer splittings were mostly 1.6 to 3 times too large."}, "notes": ["The gradients are for atoms at rest. Vzz is the tensor's principal value of largest size. A coupling is the size of eQVzz/h, for the isotope's tabulated quadrupole moment Q (Stone, IAEA, INDC(NDS)-0833, 2021). A site's number counts its element's sites in the structure's order.", "Spin–orbit coupling is left out, which can move the gradients at and beside U. In our tests it moved some heavy elements' by next to nothing, and Bi's in Bi₂Se₃ by over half.", "The gradients are those of the magnetic state, whose order, uneven filling of the orbitals or slight distortion can give a site a gradient or an asymmetry that the structure's symmetry forbids. Where it makes a site's atoms differ, the largest is given. An NQR line leaves out the hyperfine field of that order, which would split it.", "The remaining notes are on the crystal's structure and ground state.", "A partly filled 5f shell has several states in r²SCAN, and a calculation can end in one that is up to 0.1 eV per atom above the lowest, with another gap and another ranking of the magnetic orders. In our tests, r²SCAN's volumes for metals with moments on uranium ran from 4% too small to 7% too large.", "r²SCAN can give a metal moments that are too large, or that the real one lacks, and can choose the wrong order."], "caution": "Some of these results are doubtful; see the notes after them.", "values": {"sites": {"U": {"Vzz_1e21_V_per_m2": null}, "Mo": {"Vzz_1e21_V_per_m2": 3.41, "asymmetry": 0.89, "isotope": "95Mo", "quadrupole_coupling_size_MHz": 1.81, "highest_NQR_line_MHz": 0.488}, "S1": {"Vzz_1e21_V_per_m2": 1.24, "asymmetry": 0.0, "Vzz_axis": "along c", "isotope": "33S", "quadrupole_coupling_size_MHz": 2.09, "highest_NQR_line_MHz": 1.04}, "S2": {"Vzz_1e21_V_per_m2": -3.62, "asymmetry": 0.21, "Vzz_axis": "at 56° to its shortest bond (to Mo)", "isotope": "33S", "quadrupole_coupling_size_MHz": 6.08, "highest_NQR_line_MHz": 3.06}}}, "structure": {"cell": {"a": 9.127, "c": 11.418}, "sites": [["U", "3a", 0, 0, 0], ["Mo", "18f", 0.0172, 0.1753, 0.4034], ["S", "6c", 0, 0, 0.2408], ["S", "18f", 0.0019, 0.6232, 0.7492]], "relaxed_in": "r²SCAN", "starting_structure": "a calculated one from the Materials Project"}, "ground_state": {"method": "r²SCAN", "program": "dft", "energy_above_hull_meV_per_atom": 0, "magnetic_order": "ferromagnetic", "kind_of_order_is_decided_in_this_method": false}, "notes_on_the_results": {"notes": ["In 10²¹ V/m², Vzz comes out as −24.5 (asymmetry 0.00) at U. That isn't given as a value, since the f shell may be partly filled, and this calculation can't be relied on for which of its orbitals are filled.", "By Löwdin's projections, S1's p orbital along the axis of Vzz holds 1.45 electrons, and the two across it 1.52 each on average; S2's p orbital along the axis of Vzz holds 1.57 electrons, and the two across it 1.49 each on average. These counts move charge from anions to cations, so they compare only between sites with like neighbours, and to about 0.03 electron. In our tests an imbalance of under 0.2 electron followed the gradient poorly.", "At Mo, a coarser mesh of k-points may change the gradient by up to a quarter, or by 0.04 × 10²¹ V/m² where it is small.", "Where the asymmetry is near 1, Vzz's sign and axis say little.", "The remaining notes are on the crystal's structure and ground state.", "The ground state's moments on uranium are the spins alone, without the orbital moments that spin–orbit coupling brings. The real moments on uranium, and their order, may be quite different, and in many such metals they vanish.", "The magnetic order is undecided, since the lowest states are too close to rank with confidence.", "The ground state's Fermi level lies about 0.4 eV below a gap of about 0.7 eV, with 1 hole between them for every 15 atoms. DFT can miss strong correlation in the 5f bands of uranium, so the real states at the Fermi level may be quite different."]}, "run_times": {"this_property": ["r²SCAN single point with electric field gradients, 2 runs (15 atoms, spin-polarised): 3.4 min (432 k-points) and 14 min (686 k-points) on 16 vCPUs (AMD EPYC).", "r²SCAN single point (15 atoms, 432 k-points, spin-polarised): 4.0 min on 16 vCPUs (AMD EPYC).", "Together these used 5.6 vCPU-hours."]}}